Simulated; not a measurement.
{"formula": "Nb14RuIr", "space_group": "Cmmm", "property": "electric field gradients and quadrupole couplings", "method": {"name": "r²SCAN", "program": "dft", "known_error": "These runs use's own PAW data, which differ from the ground state's."}, "notes": ["The gradients are for atoms at rest. Vzz is the tensor's principal value of largest size. A coupling is the size of eQVzz/h, for the isotope's tabulated quadrupole moment Q (Stone, IAEA, INDC(NDS)-0833, 2021). A site's number counts its element's sites in the structure's order.", "Spin–orbit coupling is left out, which can move the gradients at and beside Ir. In our tests it moved some heavy elements' by next to nothing, and Bi's in Bi₂Se₃ by over half."], "caution": "Some of these results are doubtful; see the notes after them.", "structure": {"cell": {"a": 6.504, "b": 9.295, "c": 9.198}, "sites": [["Nb", "2a", 0, 0, 0], ["Nb", "2b", 0.5, 0, 0], ["Nb", "4e", 0.25, 0.25, 0], ["Nb", "4f", 0.25, 0.25, 0.5], ["Nb", "8n", 0, 0.2494, 0.2547], ["Nb", "8o", 0.2521, 0, 0.2588], ["Ru", "2c", 0.5, 0, 0.5], ["Ir", "2d", 0, 0, 0.5]], "relaxed_in": "r²SCAN", "starting_structure": "a calculated one from the Alexandria database"}, "values": {"sites": {"Nb1": {"Vzz_1e21_V_per_m2": -1.91, "asymmetry": 0.78, "isotope": "93Nb", "quadrupole_coupling_size_MHz": 14.8, "highest_NQR_line_MHz": 2.33}, "Nb2": {"Vzz_1e21_V_per_m2": 1.77, "asymmetry": 0.74, "isotope": "93Nb", "quadrupole_coupling_size_MHz": 13.7, "highest_NQR_line_MHz": 2.18}, "Nb3": {"Vzz_1e21_V_per_m2": null}, "Nb4": {"Vzz_1e21_V_per_m2": 2.49, "asymmetry": 0.73, "isotope": "93Nb", "quadrupole_coupling_size_MHz": 19.3, "highest_NQR_line_MHz": 3.07}, "Nb5": {"Vzz_1e21_V_per_m2": -3.37, "asymmetry": 0.62, "isotope": "93Nb", "quadrupole_coupling_size_MHz": 26.1, "highest_NQR_line_MHz": 4.21}, "Nb6": {"Vzz_1e21_V_per_m2": -2.07, "asymmetry": 0.78, "isotope": "93Nb", "quadrupole_coupling_size_MHz": 16.0, "highest_NQR_line_MHz": 2.53}, "Ru": {"Vzz_1e21_V_per_m2": 11.2, "asymmetry": 0.3, "isotope": "101Ru", "quadrupole_coupling_size_MHz": 125, "highest_NQR_line_MHz": 36.7}, "Ir": {"Vzz_1e21_V_per_m2": 20.0, "asymmetry": 0.38, "Vzz_axis": "along a", "isotope": "191Ir", "quadrupole_coupling_size_MHz": 394, "highest_NQR_line_MHz": 202}}}, "ground_state": {"method": "r²SCAN", "program": "dft", "energy_above_hull_meV_per_atom": 22, "magnetic_order": "none"}, "notes_on_the_results": {"notes": ["In 10²¹ V/m², Vzz comes out as −1.19 (asymmetry 0.94) at Nb3. That isn't given as a value, since it changes much with the k-points.", "By Löwdin's projections in the DFT code, Ir's d orbitals hold 7.84 electrons, and dxy + dx²−y² − (dxz + dyz)/2 − dz² is +0.03, with z along the axis of Vzz. These counts move charge from anions to cations, so they compare only between sites with like neighbours, and to about 0.03 electron. A positive imbalance makes Vzz more positive, but uneven p orbitals, which aren't counted, often outweigh it.", "The gradient at Ir is less sure than the known error says.", "At Nb1, Nb2, Nb4, Nb5, Nb6 and Ru, a coarser mesh of k-points may change the gradient by up to a quarter, or by 0.04 × 10²¹ V/m² where it is small.", "Where the asymmetry is near 1, Vzz's sign and axis say little."]}, "run_times": {"this_property": ["r²SCAN single point with electric field gradients (16 atoms, 847 k-points): 2.1 min on 4 vCPUs (Intel Xeon).", "r²SCAN single point with electric field gradients on a coarser k-mesh as a check (16 atoms, 400 k-points): 1.8 min on 4 vCPUs (Intel Xeon).", "r²SCAN single point (16 atoms, 800 k-points): 36 s on 16 vCPUs (AMD EPYC).", "Together these used 25 vCPU-minutes."]}}